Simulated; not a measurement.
{"formula": "Y3Al", "space_group": "Pm-3m", "property": "relaxed structure and formation energy", "method": {"name": "r²SCAN", "program": "dft", "known_error": "On alloys and other crystals with few anions or none in our tests, it missed measured formation enthalpies by 0.05 eV per atom and volumes by 1.5% on average."}, "notes": ["A learned potential took the relaxation's first steps, and DFT finished it. No distortion of lower symmetry was looked for, except any that an order of spins or orbitals brings, so the crystal may be unstable against one.", "The hull is built from a list of measured and predicted phases of these elements, in the same method. Most of those were relaxed by a learned potential and then loosely by DFT, which in a few left the potential's cell as it was.", "In our tests the cohesive energies of 22 transition metals missed by 0.4 eV per atom on average, and a compound carries its elements' errors in proportion.", "The states at the Fermi level are averaged over about 0.1 eV.", "The formation energy is relative to hcp Y (ferromagnetic in r²SCAN, unlike the real metal; the moments lower it by about 40 meV per atom) and fcc Al.", "A real form can lie above another if it is made at high pressure or temperature. DFT can also misrank two forms, as r²SCAN puts rutile above anatase, and hcp Co above bcc."], "caution": "Some of these results are doubtful; see the notes after them.", "structure": {"cell": {"a": 4.794}, "sites": [["Y", "3c", 0, 0.5, 0.5], ["Al", "1a", 0, 0, 0]], "relaxed_in": "r²SCAN", "before_relaxation": {"source": "a calculated one from the Materials Project", "space_group": "Pm-3m", "cell": {"a": 4.793}, "sites": [["Y", "3c", 0, 0.5, 0.5], ["Al", "1a", 0, 0, 0]]}}, "values": {"formation_energy_eV_per_atom": -0.187, "energy_above_hull_meV_per_atom": 64, "cohesive_energy_eV_per_atom": 4.18, "band_gap_eV": 0.0, "states_at_fermi_level_per_eV_per_atom": 0.79, "unenhanced_sommerfeld_coefficient_mJ_per_K2_per_mol_of_atoms": 1.85, "density_g_per_cm3": 4.43, "volume_Å3_per_atom": 27.55, "magnetic_order": "ferromagnetic", "kind_of_order_is_decided_in_this_method": true, "net_moment_μB_per_formula_unit": 1.43, "dimensions_of_bonding": 3, "is_polar": false, "nearest_neighbours_Å": {"Y–Al": 3.39, "Y–Y": 3.39}, "neighbours": {"Y": "8 Y at 3.39 Å and 4 Al at 3.39 Å [cuboctahedron]", "Al": "12 Y at 3.39 Å [cuboctahedron]"}, "lowest_mixture_of_other_formulas": [{"formula": "Y2Al", "space_group": "Pnma", "share_of_atoms": 0.75, "formation_energy_eV_per_atom": -0.336, "structure_is_from": "the Materials Project"}, {"formula": "Y", "share_of_atoms": 0.25}], "energy_above_that_mixture_meV_per_atom": 64}, "notes_on_the_results": {"notes": ["Another structure of this formula, one from Alexandria in space group Immm, lies 30 meV per atom below the crystal. That structure has a formation energy of −0.217 eV per atom and 28.3 Å³ per atom, and is listed with 4 atoms in its primitive cell. On its own mesh of k-points, that structure's gap is zero in r²SCAN.", "The relaxed crystal is itself among the listed phases, one from the Materials Project, and the Materials Project or the COD lists a sample in its space group.", "DFT often gives a metal weak moments that the real one lacks, so this one's may not be real."]}, "run_times": {"relaxation_and_ground_state": ["r²SCAN single point, 8 runs: from 1 s (4 atoms, 500 k-points, light settings) to 40 s (8 atoms, 216 k-points, spin-polarised, light settings) on 4 vCPUs (AMD EPYC), summing to 1.9 min.", "r²SCAN relaxation, 2 runs (4 atoms, 4 steps): 9 s (2,048 k-points) and 22 s (500 k-points, spin-polarised) on 4 vCPUs (AMD EPYC).", "r²SCAN relaxation (4 atoms, 2,048 k-points, spin-polarised, 4 steps): 13 s on 16 vCPUs (AMD EPYC).", "r²SCAN single point with band energies (4 atoms, 2,048 k-points, bands at 85 k-points, spin-polarised): 14 s on 4 vCPUs (AMD EPYC).", "Together these used 14 vCPU-minutes."]}}